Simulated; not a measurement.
{"formula": "CaRu2GeN", "space_group": "Cmcm", "property": "plasma frequency and Fermi velocity", "method": {"name": "r²SCAN", "program": "The DFT code and BoltzTraP2 26.3.1", "known_error": "In our tests on 28 metals, its plasma frequencies missed the measured ones by 13% in the median and were mostly too high, most of all in the magnets Fe and FeSn, at 1.7 and 2.6 times the measured."}, "notes": ["BoltzTraP2 interpolated the bands from 1567 irreducible k-points. The sums over the Fermi surface are at 300 K, without spin–orbit coupling. The plasma frequency is Drude's, unscreened. All electrons are taken to have one mean free path λ, which isn't calculated. Correlations that make electrons heavier are left out."], "values": {"plasma_frequency_eV": 3.56, "rms_fermi_velocity_1e5_m_per_s": 3.79, "resistivity_times_mean_free_path_1e-16_ohm_m2": 15.7, "lowest_plasma_frequency_eV": 3.29, "highest_plasma_frequency_eV": 3.91, "resistivity_times_mean_free_path_along_best_axis_1e-16_ohm_m2": 12.8, "resistivity_times_mean_free_path_along_worst_axis_1e-16_ohm_m2": 18.6}, "structure": {"cell": {"a": 3.788, "b": 11.19, "c": 7.279}, "sites": [["Ca", "4c", 0, 0.4571, 0.25], ["Ru", "8f", 0, 0.1604, 0.0516], ["Ge", "4c", 0, 0.7323, 0.25], ["N", "4a", 0, 0, 0]], "relaxed_in": "r²SCAN", "starting_structure": "a calculated one, made by putting other elements into a structure from the Materials Project or the Crystallography Open Database and relaxing it with the learned potential PET-OMat"}, "ground_state": {"method": "r²SCAN", "program": "dft", "energy_above_hull_meV_per_atom": 0, "magnetic_order": "none"}, "notes_on_the_results": {"notes": ["The plasma frequency is 3.91 eV along b, 3.47 along a and 3.29 along c, with a root mean square of 3.56. On their own k-mesh, these sums have 0.52 states per eV and atom at the Fermi level.", "The resistivity times λ is 12.8 × 10⁻¹⁶ Ω m² along b, 17.1 along a and 18.6 along c, with a harmonic mean of 15.7."]}, "run_times": {"this_property": ["r²SCAN single point with band energies, 7 runs (10 atoms, 288 k-points): from 12 s (bands at 102 k-points) to 22 s (bands at 320 k-points) on 16 vCPUs (AMD EPYC), summing to 1.9 min.", "BoltzTraP2, band interpolation and Boltzmann transport, 4 runs (10 atoms, 5 bands): from 4 s (102 irreducible k-points) to 12 s (1,567 irreducible k-points) on 4 vCPUs (Intel Xeon), summing to 24 s.", "Together these used 31 vCPU-minutes."]}}